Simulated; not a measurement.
{"formula": "Hf2Ir5GaB2", "space_group": "P4/mbm", "property": "orbital make-up of the electronic states", "method": {"name": "r²SCAN, with Löwdin's projections of the states", "program": "our DFT code", "known_error": "In our tests on 61 crystals, our DFT code and VASP agreed within 0.05 eV on a centre and 1 point on a share nine times in ten, but another choice of orbitals often changes a share by 10 to 60% of itself, and typically moves a centre by 0.1 eV, or by 0.3 for an early metal's d and 0.7 for a metal's p."}, "notes": ["Our DFT code projects the states on free atoms' orbitals, made orthogonal by Löwdin's method, and our own script averages over energy, so counts and shares are approximate.", "A shell's centre is the mean energy of the middle 80% of its filled states, over all its element's atoms, and its marks are the means around their 10% and 90% points. Its count includes its share of the bonds, so a formally empty shell has one too.", "Energies are from the Fermi level, and states are counted down to −12 eV, or −17 for Hf 5d, Ga 4s, Ga 4p and B 2p. A shell may have gaps between its marks, so its centre is a mean and needn't be a level. Weight in a distant band can pull a mark far out, and the centre too.", "Densities of states are of both spins, and are converged to about 5%, except beside narrow peaks and in dips. Those at the Fermi level are averaged over about 0.1 eV, so beside a steep edge they take in its tail.", "The rest of the states lies in shells that aren't named, such as most elements' outer s, or in no orbital, as between the atoms. Most metals' empty p shells aren't projected on, so their neighbours' counts and shares take in part of that weight.", "These states are calculated without spin–orbit coupling, which would split Hf 5d and Ir 5d."], "values": {"filled_shells": {"Hf 5d": {"electrons_per_atom": 2.9, "centre_eV": -4.25, "lower_mark_eV": -8.0, "upper_mark_eV": -1.5}, "Ir 5d": {"electrons_per_atom": 7.9, "centre_eV": -4.11, "lower_mark_eV": -7.0, "upper_mark_eV": -1.7}, "Ga 4s": {"electrons_per_atom": 1.1, "centre_eV": -8.37, "lower_mark_eV": -10.3, "upper_mark_eV": -4.9}, "Ga 4p": {"electrons_per_atom": 2.4, "centre_eV": -4.74, "lower_mark_eV": -8.4, "upper_mark_eV": -1.8}, "B 2p": {"electrons_per_atom": 2.6, "centre_eV": -5.75, "lower_mark_eV": -8.3, "upper_mark_eV": -2.3}}, "states_at_the_fermi_level_per_eV_per_atom": 0.29, "mean_states_per_eV_per_atom_in_ranges_from_the_fermi_level": {"−1.5 to 0 eV": 0.27, "−0.3 to 0 eV": 0.23, "0 to 0.3 eV": 0.36, "0 to 1.5 eV": 0.6}, "shares_at_the_fermi_level_percent": {"Ir 5d": 45, "Hf 5d": 26, "B 2p": 7, "Ga 4p": 3, "Ga 4s": 2, "the rest": 18}, "states_at_the_fermi_level_per_eV_per_atom_of_its_element": {"Hf 5d": 0.38, "Ir 5d": 0.26, "Ga 4s": 0.046, "Ga 4p": 0.088, "B 2p": 0.11}}, "structure": {"cell": {"a": 9.146, "c": 3.258}, "sites": [["Hf", "4g", 0.1763, 0.6763, 0], ["Ir", "2c", 0, 0.5, 0.5], ["Ir", "8j", 0.0711, 0.2157, 0.5], ["Ga", "2a", 0, 0, 0], ["B", "4g", 0.377, 0.877, 0]], "relaxed_in": "r²SCAN", "starting_structure": "a calculated one from the Alexandria database"}, "ground_state": {"method": "r²SCAN", "program": "our DFT code", "energy_above_hull_meV_per_atom": 32, "magnetic_order": "none"}, "notes_on_the_results": {"notes": ["Within 1.5 eV of the Fermi level the density of states, per eV and atom and averaged over about 0.1 eV, is highest (0.86) at +1.00 eV. Within 1.5 eV of the Fermi level it is lowest (0.20) at −0.35 eV."]}, "run_times": {"this_property": ["Our DFT code, r²SCAN single point with density of states (20 atoms, 176 k-points, 980-point k-mesh for the density of states): 49 s on 16 vCPUs (Intel Xeon)."]}}